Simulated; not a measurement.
{"material": "amorphous Al₆₉Si₃₁ oxide", "family": "optical oxide films and glasses", "design": {"base": "Al", "second": "Si", "second_percent": 31, "third": null, "third_percent": 0, "fourth": null, "fourth_percent": 0}, "nominal_atomic_percent": {"Al": 25.99, "O": 62.34, "Si": 11.68}, "method": "One cell of this glass, which learned potentials quenched from the melt and DFT then relaxed. One cell's values scatter about the glass's. Springs kept the hot anions from pairing. So fast a quench leaves more disorder than a real glass has, and the composition may really crystallise or unmix. VASP then calculated the cells in r²SCAN+rVV10 at one k-point, without spin. A cell counts as relaxed if no force is over 0.15 eV/Å. A learned potential proposes how the ions follow a strain or a field, and directions in which it slides are pinned. That can leave one cell's modulus a fifth too high. The moduli are Voigt's averages, an upper bound. Neighbours are counted within 1.32 times the cation's usual distance to its three nearest anions, and their means are over the cations. The mean bond length averages each kind of bond's median. The formation energy is from the elements' crystals and molecules, whose runs had their own cutoff and k-meshes, with no correction. The electrons' responses are plain r²SCAN's. The spectrum is of independent electrons on a finer mesh, with the empty bands raised by HSE06's shift. Tauc's line is fitted where α is 30,000 to 200,000 per cm, and no gap is given where it ends well below the cells' lowest transitions. The index is at 633 nm, from ε∞ in a finite field, with that spectrum's dispersion.", "check_against_measurements": {"summary": "Against measurements on dense films and bulk glasses of oxides and oxynitrides, this method's mean error, and its root-mean-square error in a change, were: density 1% low and 5% (45 cases); Young's modulus 18% low and 21% (29 cases); index 1% high and 3% (34 cases); dielectric constant κ 3% low and 37% (76 cases); Tauc gap 13% low and 23% (31 cases, and 1 with no value). Over amorphous materials of all sorts, they were 1% high and 2% for 50 bond lengths, and 1% high and 13% for 53 coordination numbers. No formation energy or thermal conductivity was compared.", "properties": {"density": {"bar": "met", "least_change_taken_as_resolved": "12%"}, "Young's modulus": {"bar": "missed, with an error in a change of 21% (23% among films), against a bar of 11% and 64% for predicting no change", "least_change_taken_as_resolved": "26%"}, "refractive index": {"bar": "missed, with an error in a change of 4.1% among films, against a bar of 3.5% and 19% for predicting no change", "least_change_taken_as_resolved": "7%"}, "dielectric constant κ": {"bar": "missed, with an error in a change of 37% (45% among films), against a bar of 15% and 90% for predicting no change", "least_change_taken_as_resolved": "57%"}, "Tauc gap": {"bar": "missed, with an error in a change of 23%, against a bar of 9% and 39% for predicting no change", "least_change_taken_as_resolved": "26%"}, "mean bond length": {"bar": "missed, with an error in a change of 2.7% among films, against a bar of 2% and 22% for predicting no change", "least_change_taken_as_resolved": "4%"}, "mean coordination number": {"bar": "missed, with an error in a change of 13% (15% among films), against a bar of 10% and 69% for predicting no change", "least_change_taken_as_resolved": "17%"}}}, "atoms_in_the_cell": {"Al": 26, "O": 61, "Si": 11}, "density_g_per_cm3": 2.934, "mean_coordination": 4.541, "mean_bond_length_angstrom": 1.765, "formation_energy_ev_per_atom": -3.106, "static_dielectric_constant": 8.753, "refractive_index": 1.623, "tauc_gap_ev": 5.967, "electronic_dielectric_constant": 2.6, "hse06_gap_between_levels_at_gamma_ev": 5.605, "failures": ["It gave no elastic constants. They came out unstable, which this method's noise can cause."], "structure_from_the_learned_potential": {"cubic_cell_side_angstrom": 10.44, "positions_angstrom": {"Al": [[2.569, 4.788, 6.072], [6.015, 9.123, 5.669], [4.84, 4.148, 2.664], [0.534, 10.059, 6.972], [6.592, 4.169, 10.368], [9.814, 8.806, 2.12], [0.622, 1.178, 2.608], [4.857, 5.386, 7.945], [4.65, 9.253, 3.294], [5.23, 1.559, 1.711], [1.044, 6.252, 3.557], [3.812, 2.343, 7.265], [3.924, 8.677, 8.133], [8.363, 9.042, 10.155], [8.786, 2.281, 9.491], [3.142, 10.069, 5.986], [3.301, 0.688, 9.363], [8.265, 2.659, 4.936], [6.693, 1.424, 7.841], [3.023, 1.825, 4.054], [10.345, 4.784, 6.321], [8.015, 2.531, 1.976], [0.916, 2.797, 8.431], [1.534, 8.922, 3.912], [4.039, 6.319, 10.322], [7.505, 6.331, 6.159]], "O": [[6.947, 1.077, 2.229], [1.227, 4.256, 7.348], [8.372, 9.333, 2.934], [4.535, 2.334, 3.227], [6.501, 5.342, 7.227], [3.492, 6.362, 6.066], [5.015, 7.758, 4.216], [9.573, 1.904, 2.377], [0.032, 1.679, 9.58], [4.441, 9.606, 9.59], [4.217, 7.003, 8.572], [7.696, 5.953, 4.539], [7.92, 0.878, 8.953], [4.665, 7.609, 0.903], [9.094, 7.692, 0.769], [1.112, 5.203, 2.216], [0.248, 9.641, 8.614], [4.503, 8.99, 6.472], [9.698, 10.005, 0.499], [2.566, 2.136, 8.496], [2.549, 7.319, 3.75], [6.783, 9.216, 0.35], [1.127, 1.235, 4.338], [4.029, 5.087, 4.01], [8.75, 5.562, 2.17], [3.889, 1.804, 0.399], [7.406, 2.876, 6.466], [7.305, 8.046, 6.202], [1.526, 9.33, 5.676], [6.853, 10.303, 6.828], [6.107, 5.378, 2.473], [7.566, 5.672, 10.222], [5.99, 3.156, 1.326], [3.589, 1.343, 5.774], [6.089, 9.974, 4.12], [3.956, 4.092, 7.072], [5.032, 4.963, 9.698], [0.974, 5.601, 5.209], [8.153, 1.016, 4.572], [2.324, 6.19, 0.008], [9.93, 3.273, 5.33], [1.938, 0.156, 10.431], [9.401, 9.664, 6.351], [7.726, 3.569, 3.5], [10.23, 5.464, 10.396], [0.151, 7.731, 3.366], [8.805, 5.358, 6.88], [8.255, 3.2, 0.409], [3.226, 9.991, 4.012], [2.746, 10.0, 7.81], [0.805, 9.875, 2.567], [1.599, 3.596, 0.07], [8.187, 8.494, 8.534], [6.878, 3.331, 8.755], [0.666, 1.517, 6.872], [4.986, 1.432, 8.151], [2.164, 3.245, 5.126], [4.787, 10.084, 1.732], [2.126, 2.108, 2.297], [3.572, 4.227, 1.473], [9.299, 3.415, 8.196]], "Si": [[8.114, 9.253, 7.153], [1.25, 5.179, 0.615], [7.809, 4.074, 7.6], [0.441, 0.092, 9.911], [3.864, 6.614, 4.5], [7.526, 5.221, 3.155], [2.799, 2.91, 1.003], [5.231, 9.049, 0.483], [8.87, 6.058, 0.614], [0.834, 2.32, 5.472], [7.52, 0.107, 3.433]]}}, "structure_relaxed_by_dft": {"cubic_cell_side_angstrom": 10.398, "positions_angstrom": {"Al": [[2.608, 4.752, 5.961], [5.997, 9.109, 5.647], [4.792, 4.142, 2.708], [0.624, 9.975, 7.003], [6.537, 4.136, 10.298], [9.756, 8.769, 2.088], [0.616, 1.178, 2.597], [4.817, 5.381, 7.886], [4.626, 9.218, 3.262], [5.221, 1.576, 1.71], [1.034, 6.226, 3.517], [3.807, 2.328, 7.229], [3.867, 8.637, 8.091], [8.328, 9.057, 10.073], [8.77, 2.235, 9.482], [3.129, 10.014, 5.929], [3.33, 0.717, 9.329], [8.241, 2.641, 4.92], [6.662, 1.418, 7.846], [3.013, 1.781, 4.037], [10.33, 4.782, 6.291], [7.981, 2.553, 1.97], [0.918, 2.785, 8.398], [1.508, 8.887, 3.875], [4.006, 6.279, 10.282], [7.516, 6.32, 6.171]], "O": [[6.927, 1.089, 2.203], [1.25, 4.217, 7.293], [8.31, 9.27, 2.909], [4.515, 2.333, 3.225], [6.485, 5.323, 7.206], [3.484, 6.371, 6.082], [4.999, 7.733, 4.207], [9.541, 1.928, 2.355], [0.052, 1.647, 9.544], [4.398, 9.563, 9.536], [4.198, 6.982, 8.55], [7.802, 5.906, 4.567], [7.878, 0.83, 8.974], [4.625, 7.575, 0.914], [9.035, 7.677, 0.73], [1.075, 5.175, 2.181], [0.249, 9.533, 8.635], [4.493, 8.972, 6.458], [9.655, 9.982, 0.523], [2.57, 2.131, 8.463], [2.539, 7.301, 3.714], [6.748, 9.179, 0.325], [1.108, 1.206, 4.322], [3.913, 5.044, 4.068], [8.657, 5.542, 2.126], [3.902, 1.833, 0.397], [7.381, 2.86, 6.438], [7.303, 8.036, 6.136], [1.528, 9.247, 5.634], [6.847, 10.288, 6.797], [6.027, 5.398, 2.63], [7.487, 5.648, 10.142], [5.974, 3.199, 1.355], [3.588, 1.321, 5.754], [6.051, 9.956, 4.096], [3.974, 4.062, 6.997], [4.982, 4.919, 9.636], [1.0, 5.574, 5.161], [8.147, 0.999, 4.546], [2.286, 6.184, 10.374], [9.892, 3.26, 5.322], [1.971, 0.162, 0.002], [9.424, 9.642, 6.358], [7.692, 3.553, 3.498], [10.149, 5.447, 10.317], [0.134, 7.694, 3.333], [8.802, 5.341, 6.912], [8.212, 3.197, 0.394], [3.21, 9.979, 3.973], [2.666, 9.942, 7.746], [0.793, 9.836, 2.536], [1.59, 3.591, 0.044], [8.14, 8.429, 8.477], [6.833, 3.269, 8.709], [0.68, 1.491, 6.865], [4.945, 1.388, 8.147], [2.161, 3.201, 5.08], [4.771, 10.06, 1.711], [2.116, 2.099, 2.279], [3.55, 4.247, 1.484], [9.27, 3.368, 8.187]], "Si": [[8.109, 9.225, 7.108], [1.21, 5.169, 0.578], [7.792, 4.046, 7.584], [0.466, 0.07, 9.901], [3.836, 6.61, 4.504], [7.497, 5.208, 3.186], [2.787, 2.921, 0.998], [5.199, 9.011, 0.468], [8.79, 6.051, 0.576], [0.831, 2.292, 5.463], [7.487, 0.107, 3.408]]}}, "run_times": ["melt and quench on the learned potential PET-MAD-S 1.6, 6 runs (98 to 101 atoms): 2,888 to 3,543 s each on 4 vCPUs (Intel Xeon).", "r²SCAN+rVV10 relaxation in VASP, 6 runs (98 to 101 atoms): 196 to 472 s each on 16 vCPUs (AMD EPYC, Intel Xeon).", "r²SCAN response to a field in VASP, 4 runs (98 to 101 atoms): 432 to 685 s each on 16 vCPUs (AMD EPYC, Intel Xeon).", "r²SCAN+rVV10 force constants in VASP, 4 runs (98 to 101 atoms): 333 to 536 s each on 16 vCPUs (AMD EPYC, Intel Xeon).", "r²SCAN+rVV10 elastic constants in VASP, 5 runs (98 to 101 atoms): 475 to 720 s each on 16 vCPUs (AMD EPYC, Intel Xeon).", "HSE06 levels in VASP, 4 runs (98 to 101 atoms): 95 to 150 s each on 16 vCPUs (AMD EPYC, Intel Xeon).", "r²SCAN optical spectrum in VASP, 4 runs (98 to 101 atoms): 277 to 398 s each on 16 vCPUs (Intel Xeon).", "r²SCAN response to a field in VASP (again, by damped steps, as the Born charges had missed their sum rule) (101 atoms): 939 s on 16 vCPUs (Intel Xeon).", "r²SCAN+rVV10 elastic constants in VASP, with no result: 821 s on 16 vCPUs (AMD EPYC)."]}